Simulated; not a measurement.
{"formula": "GaO", "space_group": "P4_12_12", "property": "doping limits", "method": {"name": "r²SCAN supercells of the charged native defects, at one k-point, corrected for their size, and set against HSE06's band edges", "program": "VASP 6.6.1, with our DFT code for the band edges and the permittivity, and pydefect 0.10.1 for the correction", "known_error": "Where two crystals' limits differed by 0.75 eV or more, the one with the lower value had reached the higher measured carrier density in 26 of 26 p-type pairs, mostly against three oxides, and 36 of 47 n-type ones, and in wide gaps the limits can be too hopeful by 0.7 eV or more."}, "notes": ["A limit is the Fermi level at which the first of these native defects costs nothing, and says nothing of whether a dopant dissolves or is shallow.", "The remaining notes are on the crystal's structure and ground state.", "The crystal lies 61 meV per atom above another structure of this formula, one from our own calculations in space group Pbca.", "The gap in r²SCAN is typically 20 to 30% too narrow, by our tests."], "caution": "Some of these results are doubtful; see the notes after them.", "values": {"host_band_gap_eV": 4.86, "p_type_limit_above_valence_band_eV": 0.84, "n_type_limit_below_conduction_band_eV": 0.84, "growth_for_these_limits": "the only one that competing phases leave"}, "structure": {"cell": {"a": 5.351, "c": 8.961}, "sites": [["Ga", "8b", 0.0532, 0.1641, 0.1523], ["O", "8b", 0.0587, 0.7375, 0.4604]], "relaxed_in": "r²SCAN", "starting_structure": "a calculated one from the Alexandria database"}, "ground_state": {"method": "r²SCAN", "program": "our DFT code", "energy_above_hull_meV_per_atom": 61, "magnetic_order": "none"}, "notes_on_the_results": {"notes": ["The limits are from vacancies of Ga and O; the vacancy of a whole Ga₂ group; interstitial Ga and O; the antisites Ga on O and O on Ga. Net charges are in brackets, with any spin. The elements' usual charges are no guide here, so each is taken with its electrons paired at growing charges of both signs, up to one that is too great for it, and beyond 4 only as far as its ions' full charges lead. Unpaired electrons are tried where one of those states has a level for them. A listed state needn't be the defect's stable one anywhere in the gap, and at a high charge may include carriers that the host traps beside it. A defect that rebuilds its bonds in a way that wasn't calculated may cost less, which would make a limit too hopeful. No group was calculated as an interstitial. The supercell has 64 atoms, and its images lie 10.7 Å apart. There, at one mean-value k-point, away from Γ, VASP relaxed 88 defect structures with PBEsol, and then, with r²SCAN, each defect's best at each charge that it held. A relaxation stops, often at its first step in the second functional, once it is predicted to gain under 4 meV more in the first or 8 meV in the second, and that gain is counted. One that runs out of steps may have up to 50 meV left. The size correction (after Kumagai and Oba) uses a static permittivity of 6.7 to 7.2 by axis.", "Aligned by the mean electrostatic potential, HSE06's valence-band top lies 0.42 eV below r²SCAN's, and its conduction-band bottom 0.36 eV above r²SCAN's, whose gap is 4.08 eV with the supercell's settings. The chemical potentials are bounded by the crystal's competing phases, calculated in our DFT code with r²SCAN at 0 K, and by O₂ at 1000 K and 1 bar, with free energies from CODATA and the NIST-JANAF tables. Any lower form of its own formula is ignored. These energies put the crystal 31 meV per atom above its competing phases of other formulas, so it is taken as level with them, which narrows the chemical potentials' range or fixes them.", "p-type limit: 0.84 eV, counted from the valence-band top into the gap. With the Fermi level there, the O vacancy (2+) costs nothing. This is with chemical potentials, counted from the elements at 0 K, of 0.00 eV for Ga and −3.48 eV for O, in equilibrium with elemental Ga and solid Ga₂O₃ from the Materials Project.", "In that growth, with the Fermi level at the valence-band top, the formation energies, in the order in which the donors would pin it, are −1.69 eV for the O vacancy (2+), −2.44 eV for interstitial Ga (3+), −1.66 eV for Ga on O (3+), −1.07 eV for interstitial Ga (2+, spin 1/2), −0.23 eV for Ga on O (2+, spin 1/2), −0.03 eV for the O vacancy (+, spin 1/2), −0.01 eV for interstitial Ga (+), 1.01 eV for Ga on O (+), 3.25 eV for interstitial O (2+), 3.10 eV for the Ga vacancy (+) and 6.58 eV for O on Ga (+). For the Ga₂ vacancy (2+), interstitial O (+), Ga on O (5+) and Ga on O (4+) there is only a rough estimate from PBEsol, by which each would pin the Fermi level later. Around the O vacancy (2+), one Ga atom nearby moves 1.0 Å away from the site, and then has 3 O at 1.83 to 2.19 Å, while one other Ga atom moves 0.6 Å away from the site.", "n-type limit: 0.84 eV, counted from the conduction-band bottom into the gap. With the Fermi level there, interstitial O (2−) costs nothing. This is in the same growth.", "In that growth, with the Fermi level at the conduction-band bottom, the formation energies, in the order in which the acceptors would pin it, are −1.68 eV for interstitial O (2−), −0.68 eV for the O vacancy (2−), −0.49 eV for the Ga vacancy (3−), −0.33 eV for the O vacancy (3−, spin 1/2), −0.17 eV for O on Ga (4−, spin 1/2), −0.12 eV for O on Ga (3−), −0.16 eV for the O vacancy (4−), 0.03 eV for the Ga₂ vacancy (4−), 0.04 eV for Ga on O (3−), 0.05 eV for the O vacancy (−, spin 1/2), 0.18 eV for interstitial Ga (3−), 0.44 eV for the Ga vacancy (2−, spin 1/2), 0.61 eV for interstitial Ga (2−, spin 1/2), 0.65 eV for Ga on O (2−, spin 1/2), 2.37 eV for the Ga₂ vacancy (3−, spin 1/2), 0.80 eV for interstitial O (−, spin 1/2), 0.97 eV for interstitial Ga (−), 2.58 eV for O on Ga (2−, spin 1/2), 1.66 eV for Ga on O (−), 2.22 eV for the Ga vacancy (−) and 5.58 eV for O on Ga (−). Where a defect costs more at a greater charge, by these energies it never takes that charge with the Fermi level in the gap. For the Ga₂ vacancy (2−), the Ga₂ vacancy (6−), interstitial O (4−) and O on Ga (5−) there is only a rough estimate from PBEsol, by which each would pin the Fermi level later. Interstitial O (2−) has 3 Ga at 1.89 to 1.98 Å, and one Ga atom has moved 0.8 Å towards it.", "HSE06 often falls short in a gap this wide. DD-RSH-CAM, a hybrid whose exact exchange follows the crystal's screening in r²SCAN, puts the band edges 6.1 eV apart, by our DFT code and without spin–orbit coupling. In oxides that is often 0.5 eV or more too wide. With its edges in place of HSE06's, the same defects would give a p-type limit of 1.63 eV and an n-type limit of 1.29 eV. In our tests on four oxides and nitrides, published n-type limits lay within about 0.2 eV of DD-RSH-CAM's, and three p-type ones between the two hybrids'.", "The Ga vacancy (3+), the Ga vacancy (2+), the O vacancy (4+), the O vacancy (3+), the Ga₂ vacancy (4+), interstitial O (4+), interstitial O (3+), O on Ga (3+) and O on Ga (2+) are left out, since each doesn't hold that charge here, and takes electrons from the valence band or from distant atoms. Whether a defect holds a charge was tested only in PBEsol or r²SCAN, so a state that is left out might be held with the Fermi level between r²SCAN's band edge and HSE06's."]}, "run_times": {"this_property": ["Our DFT code, r²SCAN single point (16 atoms, 36 k-points): 9 s on 4 vCPUs (Intel Xeon).", "Our DFT code, HSE06 single point with band energies (16 atoms, 32 k-points, bands at 2 k-points): 55 s on 16 vCPUs (Intel Xeon).", "Our DFT code, r²SCAN single point with band energies (16 atoms, 72 k-points, bands at 4 k-points): 16 s on 4 vCPUs (Intel Xeon).", "Our DFT code, r²SCAN DFPT Γ-point phonons, permittivity and Born charges with their ground state (16 atoms, 36 k-points, further k-points of its own for the field's response): 52 s on 16 vCPUs (AMD EPYC).", "pydefect, finite-size charge corrections, 121 runs: 1 to 3 s each on 4 vCPUs, summing to 4.1 min.", "Our DFT code, r²SCAN DFPT permittivity and Born charges with their ground state (16 atoms, 36 k-points, further k-points of its own for the field's response): 14 s on 16 vCPUs (AMD EPYC).", "Our DFT code, RPA@r²SCAN dielectric matrix at one q-point with its ground state (16 atoms, 2 k-points, 1,070 empty bands, 150 eV screening cutoff): 16 s on 16 vCPUs (Intel Xeon).", "Our DFT code, DD-RSH-CAM single point (16 atoms, 32 k-points): 54 s on 16 vCPUs (Intel Xeon).", "Our DFT code, DD-RSH-CAM's screened stand-in single point with band energies (16 atoms, 32 k-points, bands at 2 k-points): 62 s on 16 vCPUs (Intel Xeon).", "Its runs, timed or not, include those on the perfect crystal, and any on an element, but not those behind its hull of competing phases."]}}